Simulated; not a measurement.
{"formula": "BaZrO3", "space_group": "Imma", "property": "surface energy and band edges", "of": {"face": "(0 0 1)", "termination": "half a plane of O, with BaZrO at 1.49 Å beneath it as cut"}, "method": {"name": "r²SCAN on a slab, with HSE06 for the band edges that are marked so", "program": "dft", "known_error": "In our tests on ten faces, ionisation energies were on average 0.4 eV off in HSE06 and 0.8 in r²SCAN, and up to 1.1 and 1.7 too low (MgO), and seven faces' affinities 0.3 and 0.4 eV off on average, and up to 0.9 and 1.2; the surface energy is untested."}, "notes": ["The cut leaves half of one plane on each side, and a face that ends in a whole plane can have very different values.", "The cut breaks 24.0 Ba–O (2.92 to 3.03 Å) and 8.0 Zr–O (2.10 Å) bonds per nm², for the two new faces together.", "The slab is bare and stoichiometric. A learned potential (PET-OMat) chose its cut and starting positions, from which r²SCAN relaxed it, with its middle held. A reconstruction may have been missed.", "The remaining notes are on the crystal's structure and ground state.", "The gap in r²SCAN is typically 20 to 30% too narrow, by our tests."], "caution": "Some of these results are doubtful; see the notes after them.", "values": {"surface_energy_J_per_m2": 1.37, "ionisation_energy_eV": 6.3, "electron_affinity_eV": 2.56, "ionisation_energy_hse06_eV": 6.98, "electron_affinity_hse06_eV": 2.28, "gap_at_face_eV": 3.74, "tensile_surface_stress_averaged_over_directions_N_per_m": 0.2, "outer_atoms_move_out_from_slab_middle_A": {"O": -0.42}}, "structure": {"cell": {"a": 5.946, "b": 8.408, "c": 5.947}, "sites": [["Ba", "4e", 0, 0.25, 0.5], ["Zr", "4a", 0, 0, 0], ["O", "4e", 0, 0.25, 0.0098], ["O", "8g", 0.25, 0.5049, 0.25]], "relaxed_in": "r²SCAN", "starting_structure": "a calculated one from the Open Quantum Materials Database", "slab": {"atoms": 60, "thickness_A": 17.8, "surface_cell": {"a": 5.95, "b": 8.41, "gamma": 90.0}}}, "ground_state": {"method": "r²SCAN", "program": "dft", "energy_above_hull_meV_per_atom": 0, "magnetic_order": "none"}, "notes_on_the_results": {"notes": ["The surface stress isn't converged with thickness: a thinner slab gives -0.2 N/m.", "The remaining notes are on the crystal's structure and ground state.", "The crystal's relaxation began in space group Pnma with 20 atoms in the primitive cell, and ended within 0.03 Å of the higher symmetry of space group Imma."]}, "run_times": {"this_property": ["The learned potential PET-OMat, first guess at the structure, which DFT may not use (10 atoms): 8 s on 4 vCPUs (AMD EPYC).", "The learned potential PET-OMat, screening and relaxations of candidate slabs, 3 runs (at most 128 atoms): from 40 s (1 face) to 5.1 min (12 faces) on 16 vCPUs, summing to 7.3 min.", "r²SCAN single point, 6 runs (cell with vacuum): from 16 s (40 atoms, 12 k-points) to 28 s (50 atoms, 16 k-points) on 16 vCPUs (AMD EPYC), summing to 2.2 min.", "r²SCAN single point, 8 runs: from 8 s (10 atoms, 96 k-points) to 36 s (30 atoms, 16 k-points, cell with vacuum) on 4 vCPUs (AMD EPYC), summing to 2.8 min.", "r²SCAN relaxation in a fixed cell, 6 runs (cell with vacuum): from 18 s (30 atoms, 9 k-points, 6 steps) to 40 s (50 atoms, 9 k-points, 7 steps) on 16 vCPUs (AMD EPYC), summing to 2.5 min.", "r²SCAN single point with band energies, 3 runs (cell with vacuum): from 42 s (50 atoms, 16 k-points, bands at 28 k-points) to 62 s (60 atoms, 12 k-points, bands at 29 k-points) on 16 vCPUs (AMD EPYC), summing to 2.6 min.", "r²SCAN single point with band energies (10 atoms, 48 k-points, bands at 1 k-point): 6 s on 4 vCPUs (AMD EPYC).", "HSE06 single point, 4 runs: from 11 s (10 atoms, 48 k-points) to 59 s (40 atoms, 6 k-points, cell with vacuum) on 16 vCPUs (AMD EPYC), summing to 2.3 min.", "Together these used 4.7 vCPU-hours.", "These runs were for 3 cuts of its faces together."]}}